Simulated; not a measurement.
{"formula": "K2CoBr4", "space_group": "P2_1/m", "property": "relaxed structure and formation energy", "method": {"name": "r²SCAN+U+rVV10 (U = 2.3 eV on Co)", "program": "dft", "known_error": "On oxides and halides with a U in our tests, it missed measured formation enthalpies by 0.03 eV per atom and volumes by 2% on average. Its competing phases and elements may have used any of our builds. Put on one zero, their energies agreed within 0.13 meV per atom in nine of ten, but about one magnetic run in fifty ended in another state."}, "notes": ["A learned potential took the relaxation's first steps, and DFT finished it. No distortion of lower symmetry was looked for, except any that an order of spins or orbitals brings, so the crystal may be unstable against one.", "The hull is built from a list of measured and predicted phases of these elements, in the same method. Most of those were relaxed by a learned potential and then loosely by DFT, which in a few left the potential's cell as it was.", "The energies of the metals with a U, and of O₂, F₂ and Cl₂, each have a shift that is fitted to measured formation enthalpies.", "A label such as K1 counts that element's sites, in the structure's order.", "The formation energy is relative to bcc K, Co's fitted energy and solid Br₂.", "Its gap is called direct or indirect in the zone of the magnetic cell, which is twice as large as the crystal's primitive cell and folds its bands.", "In our tests on five chlorides and bromides, the gap in r²SCAN with a U was up to 1.5 eV too narrow.", "r²SCAN+U+rVV10 can choose the wrong magnetic order, or give one to a crystal that really has none."], "caution": "Some of these results are doubtful; see the notes after them.", "structure": {"cell": {"a": 7.205, "b": 7.317, "c": 8.978, "beta": 108.64}, "sites": [["K", "2e", 0.2162, 0.25, 0.0507], ["K", "2e", 0.272, 0.25, 0.5712], ["Co", "2e", 0.7806, 0.25, 0.2033], ["Br", "2e", 0.5819, 0.25, 0.374], ["Br", "2e", 0.6003, 0.25, 0.9255], ["Br", "4f", -0.0044, 0.4955, 0.7363]], "relaxed_in": "r²SCAN+U+rVV10 (U = 2.3 eV on Co)", "before_relaxation": {"source": "a calculated one from the Alexandria database", "space_group": "P2_1/m", "cell": {"a": 7.417, "b": 7.554, "c": 9.214, "beta": 108.24}, "sites": [["K", "2e", 0.2175, 0.25, 0.0505], ["K", "2e", 0.2701, 0.25, 0.5697], ["Co", "2e", 0.7772, 0.25, 0.2016], ["Br", "2e", 0.5824, 0.25, 0.3667], ["Br", "2e", 0.6042, 0.25, 0.9339], ["Br", "4f", 0.0088, 0.502, 0.7399]]}}, "values": {"formation_energy_eV_per_atom": -1.43, "energy_above_hull_meV_per_atom": 0, "band_gap_eV": 3.28, "gap_is_direct": false, "least_direct_gap_eV": 3.33, "density_g_per_cm3": 3.38, "volume_Å3_per_atom": 32.03, "magnetic_order": "antiferromagnetic", "kind_of_order_is_decided_in_this_method": true, "net_moment_μB_per_formula_unit": 0.0, "dimensions_of_bonding": 3, "is_polar": false, "nearest_neighbours_Å": {"Co–Br": 2.41, "K–Br": 3.24}, "neighbours": {"K1": "8 Br (6 at 3.24 to 3.36 and 2 at 3.87 Å) and 2 Co at 3.80 and 3.85 Å [1 more Br at 4.22 Å]", "K2": "8 Br (6 at 3.26 to 3.38 and 2 at 3.80 Å)", "Co": "4 Br (3 at 2.41 and 1 at 2.42 Å) [CoBr₄ tetrahedron, angles 101 to 115°]", "Br1": "1 Co at 2.41 Å and 4 K (1 at 3.24, 1 at 3.26 and 2 at 3.80 Å)", "Br2": "1 Co at 2.42 Å and 4 K (2 at 3.30 and 2 at 3.87 Å)", "Br3": "1 Co at 2.41 Å and 4 K (1 at 3.29, 2 at 3.36 and 1 at 3.38 Å)"}, "lowest_mixture_of_other_formulas": [{"formula": "KCoBr3", "space_group": "Pnma", "share_of_atoms": 0.714, "formation_energy_eV_per_atom": -1.208, "structure_is_by_analogy": true}, {"formula": "KBr", "space_group": "Fm-3m", "share_of_atoms": 0.286, "formation_energy_eV_per_atom": -1.979, "structure_is_from": "the Materials Project"}], "energy_above_that_mixture_meV_per_atom": -2}, "notes_on_the_results": {"notes": ["Another structure of this formula, one built by analogy with a form of K₂CoCl₄, in space group P2_1/c, lies 2 meV per atom above the crystal, which counts as a tie, and has nearly the same volume.", "Occupations of the d shells' natural orbitals, out of 1 for each spin, with U = 2.3 eV on Co: Co, majority 1.00 × 5 and minority 0.99 × 2, 0.13, 0.11 × 2.", "The electrons with a U may settle in several states, and this is the lowest that a search found in this cell."]}, "run_times": {"relaxation_and_ground_state": ["The learned potential PET-OMat, first guess at the structure, which DFT may not use (14 atoms): 11 s on 4 vCPUs (AMD EPYC).", "r²SCAN+U+rVV10 single point, 15 runs (spin-polarised): from 12 s (28 atoms, 12 k-points, light settings) to 38 s (28 atoms, 45 k-points) on 16 vCPUs (Intel Xeon), summing to 5.0 min.", "r²SCAN+U+rVV10 single point, 6 runs (14 atoms, 24 k-points): from 17 s (light settings) to 36 s (spin-polarised, light settings) on 4 vCPUs (Intel Xeon), summing to 3.0 min.", "r²SCAN+U+rVV10 search for the lowest filling of the orbitals, 2 runs (spin-polarised, light settings): 89 s (28 atoms, 3 k-points) and 2.9 min (14 atoms, 6 k-points) on 4 vCPUs (Intel Xeon).", "r²SCAN+U+rVV10 relaxation (14 atoms, 3×3×3 k-mesh, spin-polarised, 6 steps): 35 s on 16 vCPUs (Intel Xeon).", "r²SCAN+U+rVV10 single point with band energies, 3 runs (28 atoms, 45 k-points, spin-polarised): from 67 s (bands at 30 k-points) to 3.1 min (bands at 78 k-points) on 16 vCPUs (Intel Xeon), summing to 5.9 min.", "Together these used 3.6 vCPU-hours."]}}